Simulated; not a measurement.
{"formula": "TiGeMoO6", "space_group": "P-31c", "property": "Bader charges", "method": {"name": "r²SCAN+U (U = 1.4 eV on Ti and 2.7 eV on Mo), with Bader's analysis of the density", "program": "our DFT code", "known_error": "In our tests on over 100 crystals, our DFT code's and VASP's mean charges of an element differed by 0.01 e in the median, and by about 0.3 e at most, in perchlorates, where our DFT code's match a calculation with all the electrons."}, "notes": ["A Bader charge is not an oxidation state: in a salt it's usually smaller, and in an alloy it also counts how the atoms share the space.", "Our own script averages the atoms' charges, and gives any maximum of the density on a bond between two like atoms of a non-metal or metalloid to those atoms.", "The remaining notes are on the crystal's structure and ground state.", "The gap in r²SCAN+U may be too narrow, but a U on Mo or W can also open a gap in a crystal that is really a metal.", "r²SCAN+U can choose the wrong magnetic order, or give one to a crystal that really has none."], "values": {"mean_charges_e": {"Ti": 2.4, "Ge": 2.54, "Mo": 2.46, "O": -1.23}, "mean_basin_volumes_Å3": {"Ti": 6.7, "Ge": 6.0, "Mo": 10.7, "O": 11.6}}, "structure": {"cell": {"a": 4.93, "c": 8.86}, "sites": [["Ti", "2c", "1/3", "2/3", 0.25], ["Ge", "2d", "2/3", "1/3", 0.25], ["Mo", "2b", 0, 0, 0], ["O", "12i", 0.01, 0.3471, 0.6334]], "relaxed_in": "r²SCAN+U (U = 1.4 eV on Ti and 2.7 eV on Mo)", "starting_structure": "a calculated one from the Alexandria database"}, "ground_state": {"method": "r²SCAN+U", "program": "our DFT code", "energy_above_hull_meV_per_atom": 80, "magnetic_order": "antiferromagnetic"}, "run_times": {"this_property": ["Our DFT code, r²SCAN+U single point with Bader charges (36 atoms, 160 k-points, spin-polarised): 78 s on 16 vCPUs (AMD EPYC)."]}}